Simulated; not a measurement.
{"formula": "Tl2Ag2ZrSe4", "space_group": "C2/m", "property": "band gap", "method": {"name": "HSE06, without phonons or spin–orbit coupling, but for the values that name the coupling", "program": "dft", "known_error": "In our tests on nine compounds of Cu with an early transition metal, HSE06 was usually too wide, by 0.3 eV on average, and in two such oxides of Ag it was within 0.25."}, "notes": ["The change that spin–orbit coupling makes to the gap is from HSE06 made self-consistent with it.", "Coordinates of k are in the reciprocal axes of the conventional cell."], "values": {"band_gap_eV": 0.89, "gap_type": "indirect", "valence_top_at": "zone-boundary point k = (1, 0, 0)", "conduction_bottom_at": "Γ", "least_direct_gap_eV": 1.03, "least_direct_gap_at": "zone-boundary point k = (1, 0, 0)", "band_gap_with_spin_orbit_eV": 0.87, "least_direct_gap_with_spin_orbit_eV": 1.0}, "structure": {"cell": {"a": 15.23, "b": 4.007, "c": 7.853, "beta": 111.12}, "sites": [["Tl", "4i", 0.1391, 0, 0.5794], ["Ag", "4i", 0.3197, 0, 0.0308], ["Zr", "2a", 0, 0, 0], ["Se", "4i", 0.1899, 0, 0.2047], ["Se", "4i", 0.4961, 0, 0.2361]], "relaxed_in": "r²SCAN+rVV10", "starting_structure": "a calculated one from the Alexandria database"}, "ground_state": {"method": "r²SCAN+rVV10", "program": "dft", "energy_above_hull_meV_per_atom": 18, "band_gap_eV": 0.58, "band_gap_with_spin_orbit_eV": 0.56, "magnetic_order": "none"}, "run_times": {"this_property": ["HSE06 single point with band energies (9 atoms, 80 k-points, bands at 4 k-points): 42 s on 16 vCPUs (Intel Xeon).", "HSE06 single point, 2 runs (9 atoms): 20 s (16 k-points) and 58 s (80 k-points) on 16 vCPUs (Intel Xeon).", "HSE06+SOC single point (9 atoms, 16 k-points): 81 s on 16 vCPUs (Intel Xeon).", "Together these used 54 vCPU-minutes."]}}